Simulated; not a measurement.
{"defect": "a vacancy of Si", "place": "2.7 Å into the Si from interface 4, the lower (110) face of Si under SiO₂", "stack": "HfO₂/SiO₂ on Si(110)", "series": ["the Si vacancy in a stack of HfO₂/SiO₂ on Si(110), by its depth at interface 4, the lower (110) face of Si under SiO₂"], "model": "The clean cell has 290 atoms and is 10.9 × 11.5 Å in the plane. It repeats 15 Å of Si, 5 Å of amorphous SiO₂, 10 Å of amorphous HfO₂ and 5 Å of amorphous SiO₂, with no vacuum. The cell is a periodic stack of 15 Å of Si(110), at its own r²SCAN lattice in the plane, and 10 Å of amorphous HfO₂, of about 8.9 g/cm³, with 5 Å of amorphous SiO₂ between them on each side. The channel's two faces have 20 Si–O and 4 Si–H bonds. The film has just enough oxygen to close every shell. The learned potentials NEP89 and PET-MAD melted the film and cooled it over about 160 ps, with restraints that kept the faces' chosen bonds, the layers and a small dipole, and kept it from crystallising. It was chosen from several such quenches for a clean gap and a weak field in the channel, in r²SCAN. r²SCAN made and undid 24 defects in it, to let it settle, and relaxed its atoms and its period. A real interface has many local structures, and this is only one model.", "method": "Plane-wave PAW DFT in our DFT code, with waves that fade out about a cutoff of 510 eV and end at 561, the one k-point (¼, ¼, ¼) and 0.01 eV of Gaussian smearing. The meta-GGA r²SCAN and the screened hybrid HSE06 each relaxed all the atoms, at a fixed lattice. The learned potential PET-MAD, which knows no charge, relaxed 72 starts near this site and proposed 25 forms. Rough neutral single points, and then the relaxed states' orbitals, suggested which charges could be stable with the Fermi level between about -0.2 and 1.4 eV on HSE06's scale below. No charge past ±4 was tried, nor past ±2 in a cell that differs from the clean one only by an O atom or an added H. r²SCAN relaxed the likeliest forms, and some that were built by rule, with the charge +4, +3, +2, +1, 0, −1, −2, −3 or −4. In each charge that it held, it also relaxed any new form among the lowest two that another learned potential found from those forms and 32 or more distortions. That search had two rounds, whose starts and forms are counted together, repeats included. The second had more and other distortions, and handed up to twice as many forms to r²SCAN. In the end each charge's Gaussian was moved across the layers from the defect's centre, by its fitted dipole over that charge and by 4 Å at most. The dipole was fitted again there, and that correction is the one used unless it gave a lower energy. The forms were then ranked again. HSE06 relaxed the lowest of them and further starts, with the charge +2, +1, 0, −1 or −2. Each charge's lowest state was then solved again, in every functional, with a free spin and a search for lower electronic states. A charge counts only if it stays at the defect. Its periodic images are removed by this study's own solution of Komsa and Pasquarello's model, with a Gaussian charge and a fitted dipole between layers of calculated permittivity, lined up at the far atoms. As a check, HSE06 relaxed each state again in a cell of twice the area, without that search. A layer's band edges are calculated apart, in the same functional on a k-mesh, and lined up by the potential at its inner atoms. They are the bulk material's, and lack a thin layer's confinement, though a monolayer's are those of the lone sheet. A crystal's have r²SCAN's shift from spin–orbit coupling, which nothing else has, and a glass's lie in the tails of its bands. No energy has vibrations or temperature.", "known_errors": "Against 10 measured levels of dangling bonds at Si and SiC under SiO₂, HSE06 was 0.58 eV off on average (28% of the gap). That failed our check, as it did no better between like cases than predicting no change. On Si its +1/0 levels were on average 0.31 eV too low (28%), and its 0/−1 levels 0.13 eV too high (12%). On SiC those of a C adatom over a second-layer C, which may not be the measured centre, were 2.01 eV too high (62%). Against 46 measured levels of main-group defects in bulk crystals, placed in the middle of such stacks' channels, HSE06 gave a value for 43, and was 0.13 eV off on average (7% of the gap). That missed our marks, but beat predicting no change between like cases. Against 24 measured levels of transition metals placed likewise, HSE06 was 0.18 eV off on average (13% of the gap). That passed our check. Against 9 measured levels in insulators, which are less surely assigned, HSE06 gave a value for 7, and was 0.54 eV off on average (8% of the insulator's calculated gap), mostly too low. That missed our marks, but beat predicting no change between like cases. Against 36 measured valence offsets at insulators, HSE06 was 0.73 eV off on average (36% of their size), mostly too low. That missed our marks, but beat predicting no change between like cases. HSE06's isotropic hyperfine couplings were a median of 22% from 9 measured ones. That missed our marks, but beat predicting no change between like cases. This stack's HSE06 barrier for holes from Si into amorphous SiO₂, as a mean over its interfaces, is 0.91 eV (20%) under the median of 4 laboratories' measurements. This stack's HSE06 barrier for holes from amorphous HfO₂ into amorphous SiO₂, as a mean over its interfaces, is 0.26 eV (25%) under the median of 2 laboratories' measurements. This stack's HSE06 barrier for electrons from the valence edge of Si into amorphous SiO₂, as a mean over its interfaces, is 0.33 eV (8%) under the median of 2 laboratories' measurements. A 4×4 k-mesh moved r²SCAN's formation energies of seven defects by up to 0.03 eV (about 1%) in a stack on Si that is 12 Å wide, and a Si vacancy's by 0.18 eV (about 5%) in one of 11 Å. The search for forms had one round unless the method says two, and it can miss a lower one, above all in a glass. After one round, a harder search put some charge over 0.1 eV lower in r²SCAN in 18 of 70 random defects, by 0.55 eV on average (19% of those formation energies) and up to 1.3. After two, a third round did so in 8 of 50 others, by 0.47 eV on average (23% of those formation energies) and up to 1.0. A state with fewer than two unpaired electrons had our DFT code's light search for lower electronic states, and its standard one lowered none of 180 such states. In 139 defects, VASP's r²SCAN levels on the same structures differed by 0.02 eV on average (0.8% of the first layer's HSE06 gap).", "notes": ["In r²SCAN charge +2 lies 0.45 eV lower, by its relaxation alone, once the defect has moved to a site nearby, which isn't counted here.", "In r²SCAN charge +1 lies 0.50 eV lower, by its relaxation alone, once the defect has moved to a site nearby, which isn't counted here.", "In r²SCAN charge 0 lies 0.52 eV lower, by its relaxation alone, once the defect has moved to a site nearby, which isn't counted here.", "In charge +1 the atoms ended in different forms in HSE06 and r²SCAN, so part of their difference is one of structure.", "A cell of twice the area moves HSE06's energy of charge +2 by +0.20 eV, so the values aren't converged to better than that.", "At a level outside the gap of Si, one of the two charges would in time give its carrier to those bands. It stays at the defect here, since this thin cell's gap is wider or its own atoms hold it."], "conventions": "Edges, levels and orbitals count from each functional's own valence edge of Si, where that layer comes nearest to the defect. A formation energy has the Fermi level there, and exchanges atoms with Si. A solid element has its r²SCAN structure, a dense k-mesh, and no spin unless it's Cr, Mn, Fe, Co or Ni. Atoms keep their numbers in the clean stack. The near atoms' places count from the defect's centre, with z across the layers. Each is at its periodic image nearest that, so a bond may cross the cell's edge. An IAO charge is an atom's charge in our DFT code's intrinsic atomic orbitals. A distortion includes any shift of whole layers against each other, which so small a cell can exaggerate.", "the_site_in_the_clean_stack_in_HSE06": {"atoms": [{"atom": "Si13", "bonds_angstrom": ["Si 2.303", "Si 2.327", "Si 2.342", "Si 2.362"], "bond_angles_degrees": [107.5, 107.6, 107.9, 108.1, 110.0, 115.5], "iao_charge": -0.05}], "distances_between_its_neighbours_angstrom": [3.74, 3.77, 3.8, 3.8, 3.8, 3.94]}, "band_edges_eV": {"HSE06": {"Si": {"valence": 0.0, "conduction": 1.13}, "amorphous HfO₂": {"valence": -2.58, "conduction": 2.98}, "amorphous SiO₂": {"valence": -3.59, "conduction": 3.89}}, "HISS": {"Si": {"valence": 0.0, "conduction": 1.41}, "amorphous HfO₂": {"valence": -2.95, "conduction": 3.41}, "amorphous SiO₂": {"valence": -4.07, "conduction": 4.48}}, "TASK": {"Si": {"valence": 0.0, "conduction": 1.0}, "amorphous HfO₂": {"valence": -2.33, "conduction": 2.99}, "amorphous SiO₂": {"valence": -3.36, "conduction": 5.13}}, "r²SCAN": {"Si": {"valence": 0.0, "conduction": 0.76}, "amorphous HfO₂": {"valence": -2.09, "conduction": 2.35}, "amorphous SiO₂": {"valence": -3.0, "conduction": 3.36}}, "G₀W₀ from HSE06, in the bulk crystal, on HSE06's scale, with no like correction to the defect's levels": {"known_error": "G₀W₀'s edges aren't shown to be better than the hybrids'. It has no vertex terms or vibrations, its gap of Si is 1.41 eV, or 26% over the 1.12 measured at room temperature, and a start from r²SCAN made seven crystals' gaps 6 to 15% narrower.", "Si": {"valence": -0.55, "conduction": 0.86}}}, "lowest held charges as the Fermi level rises through the gap of Si": {"HSE06": ["+1", "0", "−1", "−2"], "HISS": ["+2", "+1", "0", "−1"], "TASK": ["0", "−1"], "r²SCAN": ["0", "−1"]}, "charge_transition_levels": [{"charges": "+2/+1", "eV": {"HSE06": -0.08, "HISS": 0.01, "TASK": -0.35, "r²SCAN": -0.29}, "against Si": {"under the valence edge": ["HSE06", "TASK", "r²SCAN"], "in the gap": ["HISS"]}, "in_HSE06": {"both_charges_can_be_the_lowest": true, "mass_weighted_distortion_angstrom_root_u": 2.0, "from the edges of Si, eV": {"over_valence": -0.08, "under_conduction": 1.2}, "from the edges of amorphous HfO₂, eV": {"over_valence": 2.5, "under_conduction": 3.05}, "from the edges of amorphous SiO₂, eV": {"over_valence": 3.51, "under_conduction": 3.96}, "eV in a cell of twice the area": -0.14}}, {"charges": "+1/0", "eV": {"HSE06": 0.14, "HISS": 0.4, "TASK": -0.33, "r²SCAN": -0.12}, "against Si": {"in the gap": ["HSE06", "HISS"], "under the valence edge": ["TASK", "r²SCAN"]}, "in_HSE06": {"both_charges_can_be_the_lowest": true, "mass_weighted_distortion_angstrom_root_u": 12.7, "note": "The two charges differ in their bonds, so the distortion and any relaxation energy include that rebonding, which may have a barrier.", "from the edges of Si, eV": {"over_valence": 0.14, "under_conduction": 0.99}, "from the edges of amorphous HfO₂, eV": {"over_valence": 2.71, "under_conduction": 2.84}, "from the edges of amorphous SiO₂, eV": {"over_valence": 3.72, "under_conduction": 3.75}, "at the fixed atoms of charge 0": {"relaxation_energy_eV": 0.31}, "eV in a cell of twice the area": -0.11}}, {"charges": "0/−1", "eV": {"HSE06": 0.68, "HISS": 0.94, "TASK": 0.51, "r²SCAN": 0.48}, "against Si": {"in the gap": ["HSE06", "HISS", "TASK", "r²SCAN"]}, "in_HSE06": {"both_charges_can_be_the_lowest": true, "from the edges of Si, eV": {"over_valence": 0.68, "under_conduction": 0.45}, "from the edges of amorphous HfO₂, eV": {"over_valence": 3.26, "under_conduction": 2.3}, "from the edges of amorphous SiO₂, eV": {"over_valence": 4.26, "under_conduction": 3.21}, "at the fixed atoms of charge 0": {"relaxation_energy_eV": 0.18}, "at the fixed atoms of charge −1": {"relaxation_energy_eV": 0.17}, "eV in a cell of twice the area": 0.76}}, {"charges": "−1/−2", "eV": {"HSE06": 1.11, "HISS": 1.53, "TASK": 1.04, "r²SCAN": 0.88}, "against Si": {"in the gap": ["HSE06"], "over the conduction edge": ["HISS", "TASK", "r²SCAN"]}, "in_HSE06": {"both_charges_can_be_the_lowest": true, "mass_weighted_distortion_angstrom_root_u": 4.1, "note": "The two charges differ in their bonds, so the distortion and any relaxation energy include that rebonding, which may have a barrier.", "from the edges of Si, eV": {"over_valence": 1.11, "under_conduction": 0.01}, "from the edges of amorphous HfO₂, eV": {"over_valence": 3.69, "under_conduction": 1.86}, "from the edges of amorphous SiO₂, eV": {"over_valence": 4.7, "under_conduction": 2.78}, "at the fixed atoms of charge −1": {"relaxation_energy_eV": 0.35}, "at the fixed atoms of charge −2": {"relaxation_energy_eV": 0.32}, "eV in a cell of twice the area": 1.07}}], "U = E(q+1) + E(q−1) − 2E(q), in eV, by q": {"+1": {"HSE06": 0.21, "HISS": 0.39, "TASK": 0.02, "r²SCAN": 0.17}, "0": {"HSE06": 0.54, "HISS": 0.54, "TASK": 0.84, "r²SCAN": 0.59}, "−1": {"HSE06": 0.43, "HISS": 0.58, "TASK": 0.53, "r²SCAN": 0.41}}, "charge_states": [{"charge": "+2", "formation_energy_eV": {"HSE06": 3.14, "HISS": 3.22, "r²SCAN": 3.48}, "in_HSE06": {"net_spin_moment_mu_B": 0, "atoms": [{"atom": "Si25", "bonds_angstrom": {"Si40": 2.354, "Si28": 2.381, "Si30": 2.506}, "bond_angles_degrees": [100.8, 101.1, 107.8], "iao_charge": -0.02, "iao_charge_in_the_clean_stack": 0.0}, {"atom": "Si3", "bonds_angstrom": {"O111": 1.613, "O159": 1.864, "Si4": 2.298, "Si2": 2.408}, "bond_angles_degrees": [92.8, 103.6, 112.7, 113.5, 114.7, 117.1], "iao_charge": 0.91, "iao_charge_in_the_clean_stack": 0.51}, {"atom": "Si20", "bonds_angstrom": {"Si34": 2.355, "Si18": 2.371, "Si8": 2.383}, "bond_angles_degrees": [95.7, 99.0, 106.0], "iao_charge": -0.07, "iao_charge_in_the_clean_stack": -0.06}, {"atom": "Si22", "bonds_angstrom": {"Si36": 2.317, "Si15": 2.361, "Si10": 2.387}, "bond_angles_degrees": [115.5, 116.3, 121.8], "iao_charge": 0.17, "iao_charge_in_the_clean_stack": -0.06}], "distances_across_the_defect_angstrom": {"Si25–Si20": 2.76, "Si20–Si22": 3.97, "Si25–Si22": 4.07, "Si25–Si3": 4.55, "Si3–Si20": 4.58, "Si3–Si22": 4.91}, "new_bonds_angstrom": {"Si3–O159": 1.86}, "largest_move_of_a_host_atom_angstrom": {"within 5 Å": 1.11, "beyond": 0.57}, "localised_orbitals": [{"eV": 0.23, "spin": "both", "filling": 0.0, "share_on_the_near_atoms": 0.68, "largest_shares": {"Si22": 0.42}}, {"eV": 1.07, "spin": "both", "filling": 0.0, "share_on_the_near_atoms": 0.58, "largest_shares": {"Si25": 0.17, "Si20": 0.14, "Si30": 0.08, "Si41": 0.04}}], "included_correction_for_periodic_images_eV": -0.01, "near_atoms_angstrom": {"Si25": [0.91, 0.24, 1.55], "Si20": [-1.09, 1.61, 0.24], "O111": [0.14, -0.22, -2.63], "Si22": [-1.77, -2.28, -0.19], "Si3": [1.73, -0.17, -2.9], "Si30": [2.39, -1.78, 1.6], "Si8": [-2.54, 1.67, -1.65], "Si40": [-0.18, 0.04, 3.63], "Si28": [2.52, 1.98, 1.74], "Si18": [-0.08, 3.74, 0.0], "Si289": [-1.16, -0.05, -3.59], "Si34": [-2.8, 1.88, 1.84], "O116": [-1.86, 1.33, -3.14], "Si15": [-0.05, -3.89, -0.16], "Si36": [-2.89, -1.94, 1.81], "Si2": [2.72, 1.93, -2.25], "Si10": [-3.04, -1.83, -2.16], "Si4": [2.84, -2.08, -2.28], "O159": [1.87, -0.56, -4.72]}}, "change of HSE06's formation energy in a cell of twice the area, eV": 0.2, "higher_forms_without_the_electronic_search": {"HSE06": [{"eV_higher": 0.34, "net_spin_moment_mu_B": 0}], "r²SCAN": [{"eV_higher": 0.18, "net_spin_moment_mu_B": 0, "new_bonds_angstrom": {"Si3–O159": 1.89, "Si3–Si289": 2.38, "Si20–O111": 1.7, "Si25–O111": 1.71}, "broken_bonds_angstrom": {"Si3–O111": 3.76, "O111–Si289": 4.08}}, {"eV_higher": 0.31, "net_spin_moment_mu_B": 0, "new_bonds_angstrom": {"Si2–O111": 1.63, "Si3–O159": 1.84, "Si3–Si289": 2.34}, "broken_bonds_angstrom": {"Si2–Si3": 3.21, "O111–Si289": 3.21}}, {"eV_higher": 0.53, "net_spin_moment_mu_B": 0, "new_bonds_angstrom": {"Si3–Si289": 2.48, "Si20–O111": 1.9, "Si25–O111": 1.87}, "broken_bonds_angstrom": {"O111–Si289": 3.58}}, {"eV_higher": 0.78, "net_spin_moment_mu_B": 0, "new_bonds_angstrom": {"Si3–O112": 1.86, "Hf238–O240": 2.72}}]}}, {"charge": "+1", "formation_energy_eV": {"HSE06": 3.07, "HISS": 3.23, "r²SCAN": 3.19}, "in_HSE06": {"net_spin_moment_mu_B": 1, "atoms": [{"atom": "Si25", "bonds_angstrom": {"Si40": 2.359, "Si28": 2.379, "Si30": 2.515}, "bond_angles_degrees": [100.1, 100.4, 107.3], "iao_charge": -0.01, "iao_charge_in_the_clean_stack": 0.0}, {"atom": "Si3", "bonds_angstrom": {"O111": 1.607, "O159": 1.902, "Si4": 2.3, "Si2": 2.409}, "bond_angles_degrees": [92.6, 102.0, 113.2, 114.1, 114.4, 117.7], "iao_charge": 0.89, "iao_charge_in_the_clean_stack": 0.51}, {"atom": "Si20", "bonds_angstrom": {"Si18": 2.362, "Si34": 2.366, "Si8": 2.39}, "bond_angles_degrees": [94.4, 98.5, 105.0], "iao_charge": -0.04, "iao_charge_in_the_clean_stack": -0.06}, {"atom": "Si22", "bonds_angstrom": {"Si36": 2.334, "Si15": 2.368, "Si10": 2.374}, "bond_angles_degrees": [110.8, 111.3, 116.9], "iao_charge": -0.09, "iao_charge_in_the_clean_stack": -0.06}], "distances_across_the_defect_angstrom": {"Si25–Si20": 2.69, "Si20–Si22": 3.71, "Si25–Si22": 3.83, "Si25–Si3": 4.5, "Si3–Si20": 4.54, "Si3–Si22": 4.68}, "new_bonds_angstrom": {"Si3–O159": 1.9}, "largest_move_of_a_host_atom_angstrom": {"within 5 Å": 1.08, "beyond": 0.57}, "hirshfeld_spins": {"Si22": 0.51}, "hyperfine_couplings_MHz": [{"atom": "Si22", "isotope": "Si-29", "isotropic": -244.3, "principal_values": [-374.9, -179.6, -178.5]}, {"atom": "Si23", "isotope": "Si-29", "isotropic": -46.5, "principal_values": [-54.3, -42.7, -42.5]}, {"atom": "Si32", "isotope": "Si-29", "isotropic": -39.6, "principal_values": [-48.9, -35.4, -34.3]}, {"atom": "Si25", "isotope": "Si-29", "isotropic": -30.8, "principal_values": [-35.3, -29.1, -28.2]}], "localised_orbitals": [{"eV": -0.36, "spin": "up", "filling": 1.0, "share_on_the_near_atoms": 0.54, "largest_shares": {"Si22": 0.28}}, {"eV": 0.95, "spin": "down", "filling": 0.0, "share_on_the_near_atoms": 0.68, "largest_shares": {"Si22": 0.33, "Si25": 0.06}}, {"eV": 1.19, "spin": "up", "filling": 0.0, "share_on_the_near_atoms": 0.56, "largest_shares": {"Si25": 0.16, "Si20": 0.12, "Si30": 0.08, "Si41": 0.05}}, {"eV": 1.24, "spin": "down", "filling": 0.0, "share_on_the_near_atoms": 0.55, "largest_shares": {"Si25": 0.13, "Si20": 0.11, "Si30": 0.06, "Si22": 0.05}}], "included_correction_for_periodic_images_eV": 0.04, "near_atoms_angstrom": {"Si25": [0.9, 0.26, 1.53], "Si20": [-1.06, 1.59, 0.25], "Si22": [-1.62, -2.04, -0.21], "O111": [0.15, -0.21, -2.64], "Si3": [1.74, -0.16, -2.87], "Si30": [2.38, -1.77, 1.58], "Si8": [-2.53, 1.65, -1.64], "Si40": [-0.18, 0.04, 3.62], "Si28": [2.52, 1.99, 1.74], "Si18": [-0.1, 3.74, 0.01], "Si289": [-1.16, -0.05, -3.59], "Si34": [-2.79, 1.87, 1.83], "Si15": [-0.11, -3.87, -0.17], "O116": [-1.86, 1.33, -3.14], "Si36": [-2.88, -1.96, 1.75], "Si2": [2.73, 1.94, -2.23], "Si10": [-3.0, -1.84, -2.14], "Si4": [2.84, -2.09, -2.27], "O159": [1.88, -0.56, -4.73]}}, "change of HSE06's formation energy in a cell of twice the area, eV": 0.13, "higher_forms_without_the_electronic_search": {"HSE06": [{"eV_higher": 0.12, "net_spin_moment_mu_B": 1}], "r²SCAN": [{"eV_higher": 0.07, "net_spin_moment_mu_B": 1, "new_bonds_angstrom": {"Si3–O159": 1.91}}, {"eV_higher": 0.3, "net_spin_moment_mu_B": 1, "new_bonds_angstrom": {"Si2–O111": 1.64, "Si3–O159": 1.87, "Si3–Si289": 2.34}, "broken_bonds_angstrom": {"Si2–Si3": 3.21, "O111–Si289": 3.22}}, {"eV_higher": 0.47, "net_spin_moment_mu_B": 1, "new_bonds_angstrom": {"Si3–Si289": 2.49, "Si20–O111": 1.9, "Si25–O111": 1.87}, "broken_bonds_angstrom": {"O111–Si289": 3.59}}, {"eV_higher": 0.75, "net_spin_moment_mu_B": 1, "new_bonds_angstrom": {"Si3–O112": 1.86, "Hf238–O240": 2.71}}]}}, {"charge": "0", "formation_energy_eV": {"HSE06": 3.2, "HISS": 3.63, "r²SCAN": 3.08}, "in_HSE06": {"net_spin_moment_mu_B": 0, "atoms": [{"atom": "Si25", "bonds_angstrom": {"Si28": 2.382, "Si30": 2.395, "Si40": 2.513, "Si3": 2.628}, "bond_angles_degrees": [96.9, 97.2, 98.9, 102.0, 107.5, 150.1], "iao_charge": -0.03, "iao_charge_in_the_clean_stack": 0.0}, {"atom": "Si3", "bonds_angstrom": {"O111": 1.646, "Si4": 2.373, "Si2": 2.376, "Si25": 2.628}, "bond_angles_degrees": [103.4, 105.2, 107.8, 107.8, 109.0, 122.8], "iao_charge": 0.49, "iao_charge_in_the_clean_stack": 0.51}, {"atom": "Si20", "bonds_angstrom": {"Si8": 2.298, "Si34": 2.307, "Si18": 2.386}, "bond_angles_degrees": [103.3, 105.0, 105.7], "iao_charge": -0.1, "iao_charge_in_the_clean_stack": -0.06}, {"atom": "Si22", "bonds_angstrom": {"Si36": 2.32, "Si10": 2.375, "Si15": 2.437}, "bond_angles_degrees": [106.7, 111.8, 112.5], "iao_charge": -0.06, "iao_charge_in_the_clean_stack": -0.06}], "distances_across_the_defect_angstrom": {"Si25–Si3": 2.63, "Si25–Si20": 3.37, "Si20–Si22": 3.52, "Si3–Si20": 3.61, "Si25–Si22": 3.69, "Si3–Si22": 3.72}, "new_bonds_angstrom": {"Si3–Si25": 2.63}, "largest_move_of_a_host_atom_angstrom": {"within 5 Å": 0.76, "beyond": 0.44}, "hirshfeld_spins": {"Si22": 0.23, "Si20": -0.18}, "localised_orbitals": [{"eV": -0.24, "spin": "up", "filling": 1.0, "share_on_the_near_atoms": 0.38, "largest_shares": {"Si22": 0.14, "Si25": 0.04, "Si3": 0.03, "Si20": 0.03}}, {"eV": -0.16, "spin": "down", "filling": 1.0, "share_on_the_near_atoms": 0.42, "largest_shares": {"Si20": 0.1, "Si22": 0.06, "Si25": 0.04, "Si3": 0.04}}, {"eV": 0.81, "spin": "up", "filling": 0.0, "share_on_the_near_atoms": 0.69, "largest_shares": {"Si20": 0.25, "Si22": 0.14, "Si18": 0.06, "Si23": 0.06}}, {"eV": 0.92, "spin": "down", "filling": 0.0, "share_on_the_near_atoms": 0.68, "largest_shares": {"Si22": 0.32, "Si20": 0.11, "Si15": 0.06, "Si23": 0.06}}], "included_correction_for_periodic_images_eV": 0.0, "near_atoms_angstrom": {"Si25": [1.33, 0.04, 1.22], "Si3": [1.45, 0.0, -1.41], "Si20": [-1.36, 1.7, 0.07], "O111": [0.11, -0.01, -2.36], "Si22": [-1.56, -1.8, -0.16], "Si40": [-0.02, 0.02, 3.34], "Si289": [-1.04, 0.09, -3.49], "Si30": [2.66, -1.9, 1.68], "Si8": [-2.67, 1.83, -1.81], "Si28": [2.65, 1.96, 1.74], "Si18": [-0.11, 3.73, 0.01], "Si15": [-0.08, -3.73, -0.15], "Si36": [-2.83, -1.92, 1.77], "Si2": [2.71, 1.95, -1.94], "Si34": [-2.83, 1.93, 1.84], "Si4": [2.72, -1.89, -2.09], "O116": [-1.85, 1.47, -3.2], "Si10": [-2.91, -1.71, -2.11]}}, "change of HSE06's formation energy in a cell of twice the area, eV": -0.12, "higher_forms_without_the_electronic_search": {"HSE06": [{"eV_higher": 0.09, "net_spin_moment_mu_B": 0, "new_bonds_angstrom": {"Si3–Si289": 2.37, "Si22–O111": 1.69}, "broken_bonds_angstrom": {"O111–Si289": 3.01}}], "r²SCAN": [{"eV_higher": 0.16, "net_spin_moment_mu_B": 0, "new_bonds_angstrom": {"Si3–Si289": 2.37, "Si22–O111": 1.69}, "broken_bonds_angstrom": {"O111–Si289": 3.01}}, {"eV_higher": 0.62, "net_spin_moment_mu_B": 0, "new_bonds_angstrom": {"Si3–O159": 1.96}}, {"eV_higher": 0.67, "net_spin_moment_mu_B": 0, "new_bonds_angstrom": {"Si3–Si289": 2.47, "Si20–O111": 1.9, "Si25–O111": 1.84}, "broken_bonds_angstrom": {"O111–Si289": 3.63}}]}}, {"charge": "−1", "formation_energy_eV": {"HSE06": 3.88, "HISS": 4.57, "r²SCAN": 3.55}, "in_HSE06": {"net_spin_moment_mu_B": 1, "atoms": [{"atom": "Si25", "bonds_angstrom": {"Si28": 2.404, "Si30": 2.442, "Si40": 2.524, "Si3": 2.58}, "bond_angles_degrees": [94.1, 95.3, 96.5, 102.1, 102.7, 157.1], "iao_charge": 0.02, "iao_charge_in_the_clean_stack": 0.0}, {"atom": "Si3", "bonds_angstrom": {"O111": 1.645, "Si4": 2.355, "Si2": 2.375, "Si25": 2.58}, "bond_angles_degrees": [103.4, 105.4, 107.5, 108.4, 112.0, 119.7], "iao_charge": 0.47, "iao_charge_in_the_clean_stack": 0.51}, {"atom": "Si20", "bonds_angstrom": {"Si34": 2.325, "Si8": 2.332, "Si18": 2.354}, "bond_angles_degrees": [98.0, 99.4, 103.7], "iao_charge": -0.23, "iao_charge_in_the_clean_stack": -0.06}, {"atom": "Si22", "bonds_angstrom": {"Si36": 2.328, "Si10": 2.374, "Si15": 2.38}, "bond_angles_degrees": [108.3, 109.1, 113.7], "iao_charge": -0.12, "iao_charge_in_the_clean_stack": -0.06}], "distances_across_the_defect_angstrom": {"Si25–Si3": 2.58, "Si25–Si20": 3.01, "Si3–Si20": 3.52, "Si25–Si22": 3.56, "Si20–Si22": 3.57, "Si3–Si22": 3.71}, "new_bonds_angstrom": {"Si3–Si25": 2.58}, "largest_move_of_a_host_atom_angstrom": {"within 5 Å": 0.77, "beyond": 0.43}, "hirshfeld_spins": {"Si22": 0.41, "Si20": 0.1}, "hyperfine_couplings_MHz": [{"atom": "Si22", "isotope": "Si-29", "isotropic": -285.0, "principal_values": [-389.7, -233.1, -232.2]}, {"atom": "Si20", "isotope": "Si-29", "isotropic": -149.4, "principal_values": [-166.8, -140.9, -140.4]}, {"atom": "Si23", "isotope": "Si-29", "isotropic": -52.7, "principal_values": [-61.8, -50.0, -46.3]}, {"atom": "Si18", "isotope": "Si-29", "isotropic": -53.6, "principal_values": [-61.4, -51.2, -48.2]}], "localised_orbitals": [{"eV": 0.07, "spin": "up", "filling": 1.0, "share_on_the_near_atoms": 0.62, "largest_shares": {"Si22": 0.24, "Si25": 0.05, "Si3": 0.05}}, {"eV": 0.41, "spin": "down", "filling": 1.0, "share_on_the_near_atoms": 0.64, "largest_shares": {"Si20": 0.16, "Si3": 0.08, "Si22": 0.07, "Si25": 0.06}}, {"eV": 0.57, "spin": "up", "filling": 1.0, "share_on_the_near_atoms": 0.67, "largest_shares": {"Si20": 0.19, "Si22": 0.12, "Si18": 0.05, "Si23": 0.05}}, {"eV": 1.45, "spin": "down", "filling": 0.0, "share_on_the_near_atoms": 0.69, "largest_shares": {"Si22": 0.3, "Si20": 0.08, "Si15": 0.05, "Si23": 0.05}}], "included_correction_for_periodic_images_eV": -0.02, "near_atoms_angstrom": {"Si25": [1.19, 0.1, 1.13], "Si20": [-1.18, 1.67, 0.14], "Si3": [1.48, -0.02, -1.43], "Si22": [-1.48, -1.87, -0.16], "O111": [0.15, -0.01, -2.4], "Si40": [-0.03, 0.03, 3.34], "Si30": [2.6, -1.83, 1.65], "Si8": [-2.59, 1.83, -1.71], "Si289": [-1.04, 0.09, -3.49], "Si28": [2.6, 1.95, 1.71], "Si18": [-0.14, 3.78, 0.01], "Si15": [-0.08, -3.79, -0.15], "Si36": [-2.81, -1.92, 1.75], "Si34": [-2.79, 1.95, 1.8], "Si2": [2.74, 1.94, -1.93], "Si4": [2.73, -1.9, -2.1], "Si10": [-2.87, -1.72, -2.08], "O116": [-1.84, 1.46, -3.17]}}, "change of HSE06's formation energy in a cell of twice the area, eV": -0.03, "higher_forms_without_the_electronic_search": {"r²SCAN": [{"eV_higher": 0.29, "net_spin_moment_mu_B": 1, "new_bonds_angstrom": {"Si3–Si20": 2.57, "Si3–Si22": 2.41, "Si3–Si25": 2.52}, "broken_bonds_angstrom": {"Si2–Si3": 3.44, "Si3–Si4": 2.72}}, {"eV_higher": 0.58, "net_spin_moment_mu_B": 1, "new_bonds_angstrom": {"Si3–Si289": 2.48, "Si25–O111": 1.66}, "broken_bonds_angstrom": {"O111–Si289": 3.58}}, {"eV_higher": 0.95, "net_spin_moment_mu_B": 1, "new_bonds_angstrom": {"Si3–Si20": 2.57, "Si3–Si289": 2.38, "Si4–O111": 1.64}, "broken_bonds_angstrom": {"Si3–Si4": 3.16, "O111–Si289": 3.22}}]}}, {"charge": "−2", "formation_energy_eV": {"HSE06": 4.99, "HISS": 6.1, "r²SCAN": 4.44}, "in_HSE06": {"net_spin_moment_mu_B": 0, "atoms": [{"atom": "Si25", "bonds_angstrom": {"Si3": 2.512, "Si28": 2.543, "Si30": 2.569, "Si40": 2.574, "Si20": 2.64}, "iao_charge": 0.08, "iao_charge_in_the_clean_stack": 0.0}, {"atom": "Si3", "bonds_angstrom": {"O111": 1.645, "Si4": 2.345, "Si2": 2.354, "Si25": 2.512}, "bond_angles_degrees": [105.9, 106.1, 107.7, 108.9, 113.5, 114.3], "iao_charge": 0.44, "iao_charge_in_the_clean_stack": 0.51}, {"atom": "Si20", "bonds_angstrom": {"Si18": 2.332, "Si34": 2.345, "Si8": 2.354, "Si25": 2.64}, "bond_angles_degrees": [95.9, 99.9, 105.9, 106.3, 112.7, 133.3], "iao_charge": -0.16, "iao_charge_in_the_clean_stack": -0.06}, {"atom": "Si22", "bonds_angstrom": {"Si36": 2.354, "Si15": 2.376, "Si10": 2.419}, "bond_angles_degrees": [99.8, 104.7, 105.5], "iao_charge": -0.24, "iao_charge_in_the_clean_stack": -0.06}], "distances_across_the_defect_angstrom": {"Si25–Si3": 2.51, "Si25–Si20": 2.64, "Si25–Si22": 2.87, "Si20–Si22": 3.44, "Si3–Si22": 3.52, "Si3–Si20": 3.54}, "new_bonds_angstrom": {"Si3–Si25": 2.51, "Si20–Si25": 2.64}, "largest_move_of_a_host_atom_angstrom": {"within 5 Å": 1.1, "beyond": 0.36}, "localised_orbitals": [{"eV": 0.71, "spin": "both", "filling": 1.0, "share_on_the_near_atoms": 0.67, "largest_shares": {"Si22": 0.14, "Si3": 0.1, "Si40": 0.1, "Si28": 0.08}}, {"eV": 0.86, "spin": "both", "filling": 1.0, "share_on_the_near_atoms": 0.63, "largest_shares": {"Si20": 0.13, "Si22": 0.11, "Si30": 0.1, "Si25": 0.06}}], "included_correction_for_periodic_images_eV": -0.1, "near_atoms_angstrom": {"Si25": [0.83, 0.08, 0.93], "Si20": [-1.08, 1.74, 0.19], "Si22": [-1.2, -1.7, -0.03], "Si3": [1.5, 0.01, -1.49], "O111": [0.23, 0.07, -2.53], "Si40": [-0.07, 0.03, 3.34], "Si30": [2.49, -1.76, 1.6], "Si8": [-2.52, 1.82, -1.67], "Si28": [2.49, 1.85, 1.69], "Si289": [-1.03, 0.11, -3.51], "Si10": [-2.71, -1.69, -1.92], "Si36": [-2.76, -1.93, 1.72], "Si15": [-0.08, -3.79, -0.13], "Si34": [-2.77, 1.95, 1.81], "Si18": [-0.09, 3.85, 0.03], "Si2": [2.79, 1.93, -1.93], "Si4": [2.74, -1.89, -2.1], "O116": [-1.84, 1.47, -3.17]}}, "change of HSE06's formation energy in a cell of twice the area, eV": -0.07, "higher_forms_without_the_electronic_search": {"r²SCAN": [{"eV_higher": 0.87, "net_spin_moment_mu_B": 0, "new_bonds_angstrom": {"Si3–Si289": 2.42, "Si20–Si25": 2.6, "Si25–O111": 1.68}, "broken_bonds_angstrom": {"O111–Si289": 3.41}}, {"eV_higher": 0.97, "net_spin_moment_mu_B": 0, "new_bonds_angstrom": {"Si2–O111": 1.63, "Si3–Si22": 2.55, "Si3–Si289": 2.39}, "broken_bonds_angstrom": {"Si2–Si3": 3.26, "O111–Si289": 3.17}}, {"eV_higher": 1.15, "net_spin_moment_mu_B": 0, "new_bonds_angstrom": {"Si3–Si20": 2.5, "Si3–Si289": 2.37, "Si4–O111": 1.63}, "broken_bonds_angstrom": {"Si3–Si4": 3.15, "O111–Si289": 3.24}}]}}], "charges_tried_and_not_held": {"r²SCAN": {"+4": "a hole lay in the stack's own filled states, wholly or in part", "+3": "a hole lay in the stack's own filled states, wholly or in part", "−3": "the charge or a change of bonds went elsewhere in the stack", "−4": "an electron lay in the stack's own empty states, wholly or in part"}}, "agreement_of_the_functionals": {"formation_energies_of_one_sign": "5 of 5"}, "run_times": ["r²SCAN relaxation in our DFT code (290 atoms): 198 s on 16 vCPUs (AMD EPYC).", "search of the defect's forms with the learned potential PET-MAD, 2 runs (289 atoms): 449 to 522 s each on 16 vCPUs (AMD EPYC, Intel Xeon).", "r²SCAN single point with a search for lower states in our DFT code (290 atoms): 184 s on 32 vCPUs (AMD EPYC).", "r²SCAN rough single points on the proposed forms in our DFT code, 7 runs (289 atoms): 148 to 377 s each on 16 vCPUs (AMD EPYC 9755, Intel Xeon Platinum 8488C).", "r²SCAN relaxation in our DFT code, 84 runs (289 to 290 atoms): 15 to 51 s each on one H100.", "relaxations with a learned potential, and not DFT, 10 runs (289 atoms): 5 to 14 s each on one shared H100.", "r²SCAN single point with a search for lower states in our DFT code, 12 runs (289 atoms): 19 to 69 s each on one H100.", "HSE06 relaxation in our DFT code (290 atoms): 464 s on 32 vCPUs (AMD EPYC).", "HSE06 single point with a search for lower states in our DFT code (290 atoms): 86 s on one H200.", "HSE06 relaxation in our DFT code, 14 runs (289 to 580 atoms): 24 to 226 s each on one H100.", "HSE06 single point with a search for lower states in our DFT code, 12 runs (289 atoms): 59 to 282 s each on one H100.", "HISS single point with a search for lower states in our DFT code, 5 runs (289 atoms): 77 to 142 s each on one H100.", "HISS single point with a search for lower states in our DFT code (290 atoms): 100 s on one H200.", "TASK single point with a search for lower states in our DFT code, 5 runs (289 atoms): 20 to 50 s each on one H100.", "TASK single point with a search for lower states in our DFT code (290 atoms): 185 s on 32 vCPUs (AMD EPYC)."]}